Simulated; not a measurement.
{"formula": "Li2BaSbH", "space_group": "Cmcm", "property": "band gap", "method": {"name": "HSE06, without phonons or spin–orbit coupling, but for the values that name the coupling", "program": "dft", "known_error": "In our tests on 150 semiconductors to which it gave 1 to 4 eV, HSE06 missed the measured gap by 0.3 eV on average, and was up to about 1 eV too narrow in ionic ones."}, "notes": ["The change that spin–orbit coupling makes to the gap is from HSE06 made self-consistent with it.", "In our tests on 16 gaps under 4 eV, HSE06 with the coupling was 0.2 eV narrower than measured on average, and it can be 1 eV narrower in an ionic crystal.", "Coordinates of k are in the reciprocal axes of the conventional cell."], "structure": {"cell": {"a": 4.709, "b": 12.188, "c": 7.538}, "sites": [["Li", "8f", 0, 0.1553, 0.0617], ["Ba", "4c", 0, 0.4253, 0.25], ["Sb", "4c", 0, 0.7072, 0.25], ["H", "4a", 0, 0, 0]], "relaxed_in": "r²SCAN", "starting_structure": "a calculated one from the Alexandria database"}, "values": {"band_gap_eV": 1.26, "gap_type": "direct", "valence_top_at": "zone-boundary point k = (0, 1, 0)", "conduction_bottom_at": "zone-boundary point k = (0, 1, 0)", "least_direct_gap_eV": 1.26, "band_gap_with_spin_orbit_eV": 1.16, "least_direct_gap_with_spin_orbit_eV": 1.16}, "ground_state": {"method": "r²SCAN", "program": "dft", "energy_above_hull_meV_per_atom": 29, "band_gap_eV": 1.08, "band_gap_with_spin_orbit_eV": 0.99, "magnetic_order": "none"}, "run_times": {"this_property": ["HSE06 single point with band energies (10 atoms, 108 k-points, bands at 3 k-points): 8 s on 16 vCPUs (AMD EPYC).", "HSE06 single point (10 atoms, 32 k-points): 4 s on 16 vCPUs (AMD EPYC).", "HSE06+SOC single point (10 atoms, 32 k-points): 31 s on 16 vCPUs (Intel Xeon).", "Together these used 11 vCPU-minutes."]}}